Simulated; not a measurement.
{"molecule": "Ni(CO)", "what": "The cross section and rate for the ionisation of carbonylnickel by electrons, with its polarisability, in the gas", "formula": "CNiO", "ligands": {"CO": "carbonyl"}, "about": "Each species is calculated as one molecule in vacuum, in its lowest form found. Molecules are chosen to fill series, and some have never been made.", "series": ["The ions of M(CO), in the gas", "The ions of NiL (L neutral), in the gas", "The ions of Ni(CO)ₙ, in the gas"], "method": {"structure": "The lowest form found of the neutral, a singlet, from starts that the learned potential OrbMol-v2 proposed. It was relaxed in ωB97X-D3(BJ), in PySCF.", "cross_section": "The binary-encounter-Bethe (BEB) model of Kim and Rudd (Phys. Rev. A 50, 3954), a formula with no fitted constant, on the binding and kinetic energies of Hartree–Fock orbitals from PySCF 2.15.1. Those are in def2-TZVP. The level with the largest share (99%) of the orbital that ωB97X-D3(BJ)'s ion lacks is moved to ωB97M-V's vertical ionisation energy, as is any that lies above that, and the others keep Hartree–Fock's energies, which are often too deep. The rates depend strongly on those levels, so they're rougher than the peak. It's the total over all the ions that a collision gives, but leaves out excitation followed by autoionisation. Orbitals of like energies are listed together. Atoms beyond Ne have that basis uncontracted, and SBKJC core potentials, after Huo and Kim (Chem. Phys. Lett. 319, 576). Ionisation from those cores is left out.", "on_G₀W₀'s_levels": "The same sum, on ωB97X-D3(BJ)'s orbitals in that basis, with their binding energies from PySCF's G₀W₀ (density-fitted, by analytic continuation), and with no level moved. Each estimates a band of the photoelectron spectrum, without spin–orbit coupling, though beyond about 20 eV a real band often breaks up into satellites. Levels that DFT puts deeper than 40 eV only keep DFT's energies, and are marked so. A level's make-up is Löwdin's, in the free atoms' orbitals.", "dipole_and_polarisability": "ωB97M-V without its VV10 term, in PySCF, with all electrons in x2c-TZVPPall and diffuse functions. The polarisability is the electronic part alone, from the dipole in small static fields."}, "checks_against_measurements": ["On 1 measured peak cross section of a transition metal's compound, BEB on Hartree–Fock's levels is off by 0.30 Å² (2.0%), but that is too few to judge. BEB on G₀W₀'s levels is off by 9.7%.", "The rates, and the cross sections away from the peak, aren't checked.", "On 23 measured first photoelectron bands of transition metals' compounds (mostly closed shells), G₀W₀ is off by a mean of 0.25 eV (2.6%) and at most 0.7 eV, which passes the limit of 5% that was set beforehand. Their deeper levels aren't checked.", "On 16 measured polarisabilities (of hydrides, halides, three metallocenes and OsO4), ωB97M-V is off by a mean of 0.31 Å³ (3.6%), which passes the limit of 6% that was set beforehand, as do its trends. It had no case like this one, so this counts as unchecked."], "doubts": ["Some of these results are doubtful; see the notes after them."], "vertical_ionisation_energy_eV": {"ωB97M-V": 7.5, "PBE0-D3(BJ)": 7.6, "r²SCAN-D4": 8.11, "B2GP-PLYP-D3(BJ)": 8.94, "CCSD(T)": 8.03}, "Hartree–Fock_orbitals_[binding_eV,kinetic_eV,electrons]": [[8.5, 159.5, 2, "moved to the ionisation energy"], [10.0, 195.2, 4], [10.5, 223.0, 4], [16.7, 54.9, 4], [16.9, 67.0, 2], [21.2, 70.3, 2], [40.2, 77.4, 2], [83.2, 124.8, 6], [128.9, 65.9, 2], [308.9, 436.2, 2], [561.3, 794.4, 2]], "BEB_cross_section_Å²": {"8 eV": 0.0348, "10 eV": 0.186, "12 eV": 0.536, "15 eV": 1.08, "20 eV": 2.07, "30 eV": 3.82, "50 eV": 5.6, "70 eV": 6.32, "100 eV": 6.66, "200 eV": 6.2, "500 eV": 4.3, "1000 eV": 2.82}, "its_peak": {"eV": 112, "Å²": 6.68}, "BEB_rate_coefficient_for_Maxwellian_electrons_m³_per_s": {"kT = 2 eV": {"value": 2.8e-16, "with_the_methods'_highest_and_lowest_ionisation_energies": [1.7e-16, 2.8e-16]}, "kT = 3 eV": {"value": 1.6e-15, "with_the_methods'_highest_and_lowest_ionisation_energies": [1.2e-15, 1.6e-15]}, "kT = 5 eV": {"value": 8.6e-15, "with_the_methods'_highest_and_lowest_ionisation_energies": [7.2e-15, 8.6e-15]}, "kT = 10 eV": {"value": 4.1e-14, "with_the_methods'_highest_and_lowest_ionisation_energies": [3.7e-14, 4.1e-14]}}, "on_G₀W₀'s_levels": {"G₀W₀_levels_[binding_eV,kinetic_eV,electrons,make-up]": [[7.4, 225.0, 4, "99% Ni 3d"], [7.5, 164.4, 2, "69% Ni 3d, 24% Ni 4s"], [8.1, 195.9, 4, "86% Ni 3d"], [15.0, 69.0, 2, "26% O 2p, 25% C 2p"], [15.3, 55.5, 4, "66% O 2p, 30% C 2p"], [18.5, 70.2, 2, "47% O 2p, 24% C 2s"], [34.1, 78.5, 2, "58% O 2s"], [71.6, 124.8, 6, "100% Ni 3p", "DFT's"], [112.4, 65.7, 2, "98% Ni 3s", "DFT's"], [282.1, 435.4, 2, "99% C 1s", "DFT's"], [524.4, 793.7, 2, "100% O 1s", "DFT's"]], "BEB_cross_section_Å²": {"8 eV": 0.096, "10 eV": 0.669, "12 eV": 1.23, "15 eV": 1.94, "20 eV": 3.35, "30 eV": 5.42, "50 eV": 7.42, "70 eV": 8.18, "100 eV": 8.5, "200 eV": 7.78, "500 eV": 5.34, "1000 eV": 3.49}, "its_peak": {"eV": 104, "Å²": 8.5}, "BEB_rate_coefficient_for_Maxwellian_electrons_m³_per_s": {"kT = 2 eV": 6.7e-16, "kT = 3 eV": 3.4e-15, "kT = 5 eV": 1.5e-14, "kT = 10 eV": 6.1e-14}, "agreement": "Its first level, at 7.43 eV, is 1% below ωB97M-V's vertical ionisation energy without its spin–orbit shift. Its peak is 27% above that on Hartree–Fock's levels, and its rate at kT = 3 eV is 105% above theirs."}, "in_ωB97M-V": {"dipole_moment_D": 3.12, "mean_polarisability_Å³": 6.84}, "atoms_in_ωB97X-D3(BJ)_Å": "Ni 0.000 0.000 0.000; C -1.656 0.007 -0.295; O -2.783 0.012 -0.496", "notes_on_the_results": {"doubts": ["ωB97M-V is 0.53 eV from CCSD(T) for the vertical ionisation energy, so the main value is unsure.", "CCSD(T) is unsure, since its triples move it by 0.93 eV for the vertical ionisation energy.", "The double hybrid lies 0.83 eV outside the other functionals' range for the vertical ionisation energy. Either side may be wrong, as where one determinant describes a species badly."]}, "run_times": ["ωB97X-D3(BJ) relaxations of a neutral species, with its vibrations, and its single points in four functionals and with spin–orbit coupling, and its ions at that structure, its Hartree–Fock orbitals and its dipole in small fields, in PySCF (3 atoms): 232 s on 4 vCPUs (AMD EPYC).", "ωB97X-D3(BJ) single points of a neutral and its cation, with the neutral's Hartree–Fock orbitals and G0W0 levels, in PySCF (3 atoms): 37 s on 4 vCPUs (Intel Xeon)."]}